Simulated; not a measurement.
{"property": "hyperfine couplings of a paramagnetic defect, as ESR and ENDOR would see them", "host": "4H-SiC", "formula": "SiC", "defect": "Hg on a site of Si", "symbol": "Hg_Si", "charge": 0, "spin_S": "1", "lies_on": "the hexagonal site of Si", "method": "Every coupling is calculated by DFT, and not measured, in the plane-wave PAW program VASP 6.6.1 (a patched build), with the tensors as in Szász, Hornos, Marsman and Gali (Phys. Rev. B 88, 075202). Each is under its method's name: the screened hybrid HSE06; DD-PBE0, an unscreened hybrid with a share of 1/ε∞ = 0.151 of exact exchange (with ε∞ from r²SCAN in our DFT code); the meta-GGA r²SCAN; or the GGA PBEsol. With less exact exchange a trapped carrier tends to spread further. The cell has 160 sites, on r²SCAN's lattice from our DFT code, with the Γ point alone, a cutoff of 400 eV and the PAW files C, Hg and Si_GW. The starting structure and the spin came from an earlier search over sites, shapes and spins, in r²SCAN and HSE06 in our DFT code. HSE06 relaxed it at that spin, aiming at forces under 0.05 eV/Å. Each method was then made self-consistent at that one structure and spin, from HSE06's orbitals. To show the one k-point's error, which is probably smaller in the hybrids, PBEsol was also run on a 2×2×2 Monkhorst–Pack mesh. The contact term includes VASP's perturbative term for the core's polarisation at C, which VASP finds with a GGA's potential in every method. It leaves out the frozen core's polarisation at Hg and Si. The calculation is scalar-relativistic, with no spin–orbit coupling, and so has no g shift and no orbital term. It has no vibrations either. Nuclear spins, moments and abundances are from EasySpin's table, after Stone (IAEA INDC(NDS)-0658 and 0650).", "lab_check": "For nuclei other than transition-metal guests' own, the method passed its check against 73 measured couplings of 45 centres: HSE06's median error in a coupling's size was 7%, with 65 within 30%. DD-PBE0's was 7%, r²SCAN's 10% and PBEsol's 19%. HSE06's median error in 16 measured quadrupole couplings' sizes was 8%, and 58 of 71 centres had the point group of their source's model. Signs weren't checked, and many of the measured values were read from abstracts or from others' tables. Another 8 measured centres have no finished calculation.", "known_error": "In tests in HSE06 on a few centres, the largest coupling of the atom with the most spin changed by up to 7% in a cell twice as large (5 centres, in SiC, AlN, Si₃N₄ and HfO₂), by up to 3% with a higher cutoff and finer grids (9 centres), and by under 1% when relaxed further (10). In the first two of those tests, weaker couplings changed by up to 11% and 6%. All of those were at the Γ point. For five more centres in smaller cells of InGaZnO₄, In₂O₃ and ZnO, three of them at a mean-value point, the higher cutoff and finer grids changed none by over 4%. In narrower gaps the spin reaches further, and the errors are larger: for Se⁺ in Si, in PBEsol, 512 sites on a mesh changed the nearest Si's coupling by about 20%, and a weaker one by over a factor of two. Each PAW file was tested on a few small radicals or free ions, against all-electron X2C in PySCF in the same functional, with the coupling's operator by our own code. Each isotope below has VASP's error in a for the worst test with s-like spin, and for the worst with pure p or d spin, whose a comes from polarisation alone, where there was such a test. Those errors are percentages of the all-electron HSE06 value, and a positive one lies on the side away from zero. With p or d spin, much of r²SCAN's and PBEsol's difference from HSE06 in a is this error in the core's treatment, so b and the atoms' spins compare the functionals more fairly. The field gradients weren't tested in that way. Quadrupole couplings of B, Zn, Ga, Ge and In may be somewhat off. Searching 47 defects again, with three times the random moves, found a state that was over 0.1 eV lower at 5 of their 154 stable charges (3%), all in oxides.", "definitions": "Couplings are for H = S·A·I, with the state's whole spin S, and include the sign of the isotope's magnetic moment. The isotropic part a is the contact term. The axial part b is half of the dipolar principal value of largest size, so an axial tensor has a + 2b along its axis and a − b across it. At g = 2, 28.0 MHz splits a line by 1 mT. Vzz is the electric field gradient's principal value of largest size, and η is |Vxx − Vyy|/|Vzz|. In the methods other than HSE06, b and Vzz are from the principal values whose axes lie nearest to HSE06's. An atom's spin is the net spin, in electrons, of all the space that is nearer to it than to any other atom, so a vacancy's is shared among its neighbours. The parts by angular momentum are those within its PAW sphere, which misses much of a diffuse orbital and can take in some of a neighbour's. Places are in Å from the defect's middle. They and the axes are in the Cartesian frame of the primitive cell below. A small v is a vacancy.", "structure_in_HSE06": {"in_words": "One Hg lies on a 4-fold site of Si, with 4 C at 2.12 to 2.21 Å.", "atoms_as_element_x_y_z_spin": ["Hg 0.00 0.00 0.00 0.21", "C 0.01 0.01 2.12 0.02", "C 0.00 -2.03 -0.82 0.39", "C -1.76 1.02 -0.81 0.39", "C 1.78 1.03 -0.81 0.39"]}, "spin_on_all_atoms_by_element": {"HSE06": {"C": 1.69, "Hg": 0.21, "Si": 0.1}, "DD-PBE0": {"C": 1.67, "Hg": 0.21, "Si": 0.13}, "r²SCAN": {"C": 1.7, "Hg": 0.2, "Si": 0.1}, "PBEsol": {"C": 1.62, "Hg": 0.2, "Si": 0.17}, "PBEsol on the mesh": {"C": 1.6, "Hg": 0.21, "Si": 0.18}}, "isotopes": {"¹⁹⁹Hg": {"I": "1/2", "γ/2π_MHz/T": 7.712, "natural_abundance_percent": 16.87, "tests_on_radicals": {"with s-like spin": {"all_electron_a_in_HSE06_MHz": 6331, "VASP's_error_percent": {"HSE06": 7, "r²SCAN": 8, "PBEsol": 13}}, "VASP's_error_in_b_in_HSE06_percent": 9}}, "¹³C": {"I": "1/2", "γ/2π_MHz/T": 10.708, "natural_abundance_percent": 1.07, "tests_on_radicals": {"with s-like spin": {"all_electron_a_in_HSE06_MHz": 288, "VASP's_error_percent": {"HSE06": 1, "r²SCAN": 9, "PBEsol": 5}}, "with pure p spin": {"all_electron_a_in_HSE06_MHz": 83.2, "VASP's_error_percent": {"HSE06": 5, "r²SCAN": 40, "PBEsol": 19}}, "VASP's_error_in_b_in_HSE06_percent": 3}}, "²⁹Si": {"I": "1/2", "γ/2π_MHz/T": -8.465, "natural_abundance_percent": 4.6832, "tests_on_radicals": {"with s-like spin": {"all_electron_a_in_HSE06_MHz": -416, "VASP's_error_percent": {"HSE06": 1, "r²SCAN": -5, "PBEsol": 2}}, "with pure p spin": {"all_electron_a_in_HSE06_MHz": -145, "VASP's_error_percent": {"HSE06": 3, "r²SCAN": -15, "PBEsol": 8}}, "VASP's_error_in_b_in_HSE06_percent": -1}}}, "about_the_shells": "No symmetry was imposed on the runs. The approximate point group has those of the crystal's operations that keep the nearby atoms within 0.07 Å (0.2 Å in a flexible network, if its bonds match), and the main spins and their couplings within 15%, in HSE06 or on a mesh if one was run. Spins and tensors are averaged over it, since the supercell and its k-point often have less symmetry than the defect. Where they split like nuclei by more than that, the group found is too low. A shell is the nuclei of one element that lie about as far from the defect's middle and whose principal values match within about 5% of the largest, by symmetry or by chance. Its values are their mean, and its place, neighbours and axis are those of one of them. Only the defect's own atoms, those with the most spin and the most strongly coupled are given, and none that lies nearly as close to the defect's image in the next cell. The values are for one frozen structure, whose spin can be gathered on fewer atoms than ESR finds. A real centre that hops or tunnels between like distortions shows their average, and one on another of the host's sites may differ. This centre's point group is instead that of a tighter relaxation in our DFT code. Its atoms' places here fit that group too, but its main spins or their tensors depart from it by over 15%, so their means are rougher than usual.", "approximate_point_group": "C3v", "shells": [{"nucleus": "¹⁹⁹Hg", "count": 1, "role": "the defect's own", "place_Å": "0.00 0.00 0.00", "from_the_nearest_atom_with_the_most_spin_Å": 2.18, "neighbours": "4 C at 2.12 to 2.21 Å", "spin_on_each_atom": {"HSE06": 0.208, "DD-PBE0": 0.21, "r²SCAN": 0.202, "PBEsol": 0.205, "PBEsol on the mesh": 0.214}, "spin_in_its_sphere_in_HSE06": {"s": -0.022, "p": 0.145, "d": 0.088}, "isotropic_a_MHz": {"HSE06": -976, "DD-PBE0": -775, "r²SCAN": -895, "PBEsol": -335, "PBEsol on the mesh": -342}, "axial_b_MHz": {"HSE06": -94.2, "DD-PBE0": -89.5, "r²SCAN": -88.3, "PBEsol": -76.8, "PBEsol on the mesh": -76.4}, "principal_values_in_HSE06_MHz": [-1165, -882, -882], "axis_of_b_in_HSE06": "0.00 0.00 1.00"}, {"nucleus": "¹³C", "count": 3, "role": "the one with the most spin in HSE06", "place_Å": "1.78 1.03 -0.81", "neighbours": "3 Si at 1.84 to 1.85 Å and 1 Hg at 2.21 Å", "spin_on_each_atom": {"HSE06": 0.39, "DD-PBE0": 0.368, "r²SCAN": 0.376, "PBEsol": 0.311, "PBEsol on the mesh": 0.315}, "spin_in_its_sphere_in_HSE06": {"s": 0.012, "p": 0.213}, "isotropic_a_MHz": {"HSE06": 16.3, "DD-PBE0": 13.9, "r²SCAN": 29.1, "PBEsol": 10.9, "PBEsol on the mesh": 11.5}, "core's_part_of_a_in_HSE06_MHz": -22.2, "axial_b_MHz": {"HSE06": 17.8, "DD-PBE0": 16.7, "r²SCAN": 17.6, "PBEsol": 13.4, "PBEsol on the mesh": 13.7}, "principal_values_in_HSE06_MHz": [51.8, -2.88, -0.06], "axis_of_b_in_HSE06": "0.84 0.49 -0.22"}, {"nucleus": "¹³C", "count": 6, "place_Å": "-3.09 3.58 -0.70", "from_the_nearest_atom_with_the_most_spin_Å": 2.88, "neighbours": "4 Si at 1.88 to 1.90 Å", "spin_on_each_atom": {"HSE06": 0.051, "DD-PBE0": 0.053, "r²SCAN": 0.054, "PBEsol": 0.056, "PBEsol on the mesh": 0.05}, "spin_in_its_sphere_in_HSE06": {"s": 0.003, "p": 0.031}, "isotropic_a_MHz": {"HSE06": 6.34, "DD-PBE0": 5.78, "r²SCAN": 8.12, "PBEsol": 4.95, "PBEsol on the mesh": 6.91}, "core's_part_of_a_in_HSE06_MHz": -3.16, "axial_b_MHz": {"HSE06": 2.89, "DD-PBE0": 2.95, "r²SCAN": 3.03, "PBEsol": 2.97, "PBEsol on the mesh": 2.59}, "principal_values_in_HSE06_MHz": [12.1, 3.54, 3.36], "axis_of_b_in_HSE06": "-0.65 0.75 -0.13"}, {"nucleus": "²⁹Si", "count": 3, "place_Å": "0.00 -1.80 -2.64", "from_the_nearest_atom_with_the_most_spin_Å": 1.84, "neighbours": "4 C at 1.84 to 1.88 Å", "spin_on_each_atom": {"HSE06": 0.0, "DD-PBE0": 0.001, "r²SCAN": -0.001, "PBEsol": 0.004, "PBEsol on the mesh": 0.004}, "spin_in_its_sphere_in_HSE06": {"s": -0.002, "p": -0.006, "d": 0.006}, "isotropic_a_MHz": {"HSE06": 10.5, "DD-PBE0": 9.28, "r²SCAN": 10.0, "PBEsol": 6.93, "PBEsol on the mesh": 6.92}, "axial_b_MHz": {"HSE06": 0.16, "DD-PBE0": 0.14, "r²SCAN": 0.2, "PBEsol": 0.12, "PBEsol on the mesh": 0.12}, "principal_values_in_HSE06_MHz": [10.8, 10.3, 10.3], "axis_of_b_in_HSE06": "0.00 -0.44 0.90"}, {"nucleus": "²⁹Si", "count": 6, "place_Å": "3.13 0.01 -0.05", "from_the_nearest_atom_with_the_most_spin_Å": 1.85, "neighbours": "4 C at 1.85 to 1.89 Å", "spin_on_each_atom": {"HSE06": 0.011, "DD-PBE0": 0.012, "r²SCAN": 0.009, "PBEsol": 0.015, "PBEsol on the mesh": 0.016}, "spin_in_its_sphere_in_HSE06": {"s": -0.002, "p": -0.004, "d": 0.01}, "isotropic_a_MHz": {"HSE06": 9.82, "DD-PBE0": 8.4, "r²SCAN": 8.65, "PBEsol": 5.11, "PBEsol on the mesh": 3.76}, "axial_b_MHz": {"HSE06": -0.42, "DD-PBE0": -0.46, "r²SCAN": -0.42, "PBEsol": -0.48, "PBEsol on the mesh": -0.44}, "principal_values_in_HSE06_MHz": [10.4, 10.1, 8.97], "axis_of_b_in_HSE06": "0.86 -0.45 0.22"}, {"nucleus": "¹³C", "count": 1, "place_Å": "0.01 0.01 2.12", "from_the_nearest_atom_with_the_most_spin_Å": 3.57, "neighbours": "3 Si at 1.82 to 1.83 Å and 1 Hg at 2.12 Å", "spin_on_each_atom": {"HSE06": 0.019, "DD-PBE0": 0.025, "r²SCAN": 0.021, "PBEsol": 0.038, "PBEsol on the mesh": 0.045}, "spin_in_its_sphere_in_HSE06": {"s": -0.001, "p": 0.009}, "isotropic_a_MHz": {"HSE06": -4.59, "DD-PBE0": -3.78, "r²SCAN": -3.27, "PBEsol": -1.8, "PBEsol on the mesh": -1.58}, "core's_part_of_a_in_HSE06_MHz": -1.01, "axial_b_MHz": {"HSE06": -1.45, "DD-PBE0": -1.34, "r²SCAN": -1.59, "PBEsol": -1.1, "PBEsol on the mesh": -0.75}, "principal_values_in_HSE06_MHz": [-7.48, -3.14, -3.14], "axis_of_b_in_HSE06": "0.00 0.00 1.00"}, {"nucleus": "¹³C", "count": 3, "place_Å": "0.01 -3.57 -3.24", "from_the_nearest_atom_with_the_most_spin_Å": 2.88, "neighbours": "4 Si at 1.88 Å", "spin_on_each_atom": {"HSE06": 0.025, "DD-PBE0": 0.026, "r²SCAN": 0.027, "PBEsol": 0.028, "PBEsol on the mesh": 0.031}, "spin_in_its_sphere_in_HSE06": {"s": 0.001, "p": 0.014}, "isotropic_a_MHz": {"HSE06": 3.13, "DD-PBE0": 2.82, "r²SCAN": 3.87, "PBEsol": 2.24, "PBEsol on the mesh": 2.79}, "core's_part_of_a_in_HSE06_MHz": -1.46, "axial_b_MHz": {"HSE06": 1.44, "DD-PBE0": 1.49, "r²SCAN": 1.55, "PBEsol": 1.54, "PBEsol on the mesh": 1.66}, "principal_values_in_HSE06_MHz": [6.01, 1.75, 1.63], "axis_of_b_in_HSE06": "0.00 0.83 0.55"}, {"nucleus": "²⁹Si", "count": 3, "place_Å": "1.55 0.90 2.52", "from_the_nearest_atom_with_the_most_spin_Å": 3.34, "neighbours": "4 C at 1.82 to 1.89 Å", "spin_on_each_atom": {"HSE06": 0.005, "DD-PBE0": 0.006, "r²SCAN": 0.005, "PBEsol": 0.007, "PBEsol on the mesh": 0.007}, "spin_in_its_sphere_in_HSE06": {"s": 0.001, "p": 0.003, "d": 0.001}, "isotropic_a_MHz": {"HSE06": -3.29, "DD-PBE0": -3.24, "r²SCAN": -3.72, "PBEsol": -2.98, "PBEsol on the mesh": -2.79}, "axial_b_MHz": {"HSE06": -0.57, "DD-PBE0": -0.6, "r²SCAN": -0.6, "PBEsol": -0.65, "PBEsol on the mesh": -0.69}, "principal_values_in_HSE06_MHz": [-4.42, -2.86, -2.58], "axis_of_b_in_HSE06": "0.84 0.48 0.26"}], "zero_field_splitting": {"about": "It's for H = D(Sz² − S(S+1)/3) + E(Sx² − Sy²), and has only the electrons' magnetic dipole interaction, in one spin-polarised determinant. That leaves out spin–orbit coupling, which matters beside heavier atoms, or where two spins share one atom or a diatomic. It isn't corrected for spin contamination, which can change it by tens of per cent. A D or an E under about 150 MHz can be wholly the supercell's, and where E is near D/3, D's sign means little. Unless symmetry makes it zero, a small E beside a large D is rough, and is given only as a bound. It missed its check against 8 measured centres in diamond, SiC and h-BN: HSE06's median error in D's size was 42%, with 6 too large, and PBEsol's was 23%.", "D_MHz": {"HSE06": 1779, "DD-PBE0": 1737, "r²SCAN": 1811, "PBEsol": 1605}, "size_of_E_MHz": {"HSE06": 0, "DD-PBE0": 0, "r²SCAN": 0, "PBEsol": 0}, "axis_in_HSE06": "0.00 0.00 1.00"}, "agreement_between_methods": {"about": "Each is against HSE06. The overlap is 1 − Σ|s − s′|/Σ(|s| + |s′|) over all atoms, and is 1 where their spins are the same. The counts and the mean are over the shells above that have a principal value of 5 MHz or more in HSE06, and the mean is of the changes' sizes, in the principal value whose axis lies nearest to that of HSE06's largest.", "DD-PBE0": {"overlap_of_the_atoms'_spins": 0.97, "shells_with_the_same_sign_of_a": "7 of 7", "same_strongest_shell": true, "mean_change_in_the_largest_principal_value_percent": 10}, "r²SCAN": {"overlap_of_the_atoms'_spins": 0.97, "shells_with_the_same_sign_of_a": "7 of 7", "same_strongest_shell": true, "mean_change_in_the_largest_principal_value_percent": 13}, "PBEsol": {"overlap_of_the_atoms'_spins": 0.88, "shells_with_the_same_sign_of_a": "7 of 7", "same_strongest_shell": true, "mean_change_in_the_largest_principal_value_percent": 33}}, "host_crystal": {"space_group": "P6_3mc", "primitive_cell_Å": ["3.0779 0.0000 0.0000", "-1.5390 2.6655 0.0000", "0.0000 0.0000 10.0772"], "supercell_matrix": [[0, 4, 0], [2, -1, -1], [-5, -2, 0]], "nearest_image_Å": 12.3}, "run_times": ["a rough start in PBEsol or PBEsol+U, an HSE06 relaxation, and the couplings in HSE06 and then in the three other methods, and in PBEsol on a mesh, in VASP (160 atoms): 6,806 s on 16 vCPUs (AMD EPYC)."]}